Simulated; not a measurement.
{"material": "amorphous As₅₀Se₃₇Te₁₃", "family": "selector and phase-change alloys", "design": {"base": "As", "second": "Se", "second_percent": 37, "third": "Te", "third_percent": 13, "fourth": null, "fourth_percent": 0}, "nominal_atomic_percent": {"As": 50.0, "Se": 37.0, "Te": 13.0}, "method": "One cell of this glass, which learned potentials quenched from the melt and DFT then relaxed. One cell's values scatter about the glass's. The melts were cooled under a load, which was chosen to bring six trial glasses near their measured densities. So fast a quench leaves more disorder than a real glass has, and the composition may really crystallise or unmix. VASP then calculated the cells in r²SCAN+rVV10 at one k-point, without spin. A cell counts as relaxed if no force is over 0.15 eV/Å. A learned potential proposes how the ions follow a strain or a field, and directions in which it slides are pinned. That can leave one cell's modulus a fifth too high. The moduli are Voigt's averages, an upper bound. Neighbours are counted within 0.4 Å of the sum of their covalent radii but not across four-membered rings, and their means are over the atoms. The mean bond length averages each kind of bond's median. The formation energy is from the elements' crystals and molecules, whose runs had their own cutoff and k-meshes, with no correction. The electrons' responses are plain r²SCAN's. The spectrum is of independent electrons on a finer mesh, with the empty bands raised by HSE06's shift. Tauc's line is fitted where α is 100,000 to 400,000 per cm. The index is at 1550 nm, from that spectrum alone. The index leaves out the defects' absorption, below the Tauc gap or under 0.25 eV in r²SCAN. A nearly gapless cell's index can be a fifth from the others'.", "check_against_measurements": {"summary": "Against measurements on chalcogenide films and glasses, this method's mean error, and its root-mean-square error in a change, were: density 3% low and 4% (32 cases, and 1 with no value); Young's modulus 14% low and 20% (32 cases); index 7% high and 11% (18 cases); dielectric constant κ 4% high and 24% (8 cases, and 2 with no value); Tauc gap 22% low and 29% (27 cases). Over amorphous materials of all sorts, they were 1% high and 2% for 50 bond lengths, and 1% high and 13% for 53 coordination numbers. Between like materials the Tauc gap did no better than predicting no change. There were too few cases to judge dielectric constant κ. No formation energy or thermal conductivity was compared.", "properties": {"density": {"bar": "met", "least_change_taken_as_resolved": "10%"}, "Young's modulus": {"bar": "missed, with an error in a change of 20%, against a bar of 13% and 44% for predicting no change", "least_change_taken_as_resolved": "22%"}, "refractive index": {"bar": "missed, with an error in a change of 11%, against a bar of 3.5% and 22% for predicting no change", "least_change_taken_as_resolved": "13%"}, "mean bond length": {"bar": "missed, with an error in a change of 2.7% among films, against a bar of 2% and 22% for predicting no change", "least_change_taken_as_resolved": "4%"}, "mean coordination number": {"bar": "missed, with an error in a change of 13% (15% among films), against a bar of 10% and 69% for predicting no change", "least_change_taken_as_resolved": "17%"}}, "failed": {"Tauc gap, between like materials": "an error in a change of 29%, against a bar of 9% and 24% for predicting no change"}}, "atoms_in_the_cell": {"As": 50, "Se": 37, "Te": 13}, "density_g_per_cm3": 4.659, "youngs_modulus_gpa": 17.02, "mean_coordination": 2.54, "mean_bond_length_angstrom": 2.497, "formation_energy_ev_per_atom": 0.026, "static_dielectric_constant": 14.032, "refractive_index": 3.346, "tauc_gap_ev": 0.979, "bulk_modulus_gpa": 14.336, "shear_modulus_gpa": 6.535, "electronic_dielectric_constant": 10.129, "hse06_gap_between_levels_at_gamma_ev": 1.126, "failures": [], "structure_from_the_learned_potential": {"cubic_cell_side_angstrom": 14.324, "positions_angstrom": {"As": [[3.694, 9.322, 4.668], [12.024, 2.972, 8.095], [1.826, 10.965, 7.154], [3.281, 6.817, 2.121], [7.36, 3.839, 4.613], [6.688, 8.136, 3.497], [4.189, 13.583, 10.049], [0.501, 10.953, 13.14], [0.444, 6.138, 11.584], [2.94, 5.25, 13.603], [4.921, 3.743, 13.749], [5.536, 13.313, 13.824], [0.647, 0.049, 12.931], [5.055, 5.994, 7.963], [10.43, 12.969, 3.511], [13.24, 5.408, 5.11], [12.489, 1.909, 3.922], [13.089, 10.03, 8.859], [1.524, 3.968, 11.999], [4.57, 7.042, 4.259], [12.339, 14.315, 5.561], [12.824, 8.526, 0.416], [11.573, 10.336, 12.371], [1.997, 0.659, 5.279], [12.255, 2.716, 10.598], [0.381, 11.498, 1.229], [9.142, 12.123, 0.182], [7.376, 0.256, 5.088], [4.541, 13.277, 7.596], [7.53, 13.479, 10.726], [4.75, 0.622, 1.256], [11.393, 13.713, 12.226], [11.931, 7.094, 6.413], [13.96, 8.192, 7.393], [9.743, 8.671, 12.786], [8.855, 9.432, 9.099], [12.269, 5.261, 13.709], [9.411, 9.382, 5.211], [6.527, 0.405, 7.446], [3.914, 8.948, 13.129], [3.996, 2.741, 3.013], [7.442, 6.471, 10.32], [5.37, 4.431, 1.775], [5.529, 7.896, 9.514], [9.085, 5.264, 1.611], [0.345, 4.952, 7.114], [13.636, 13.646, 0.615], [3.001, 13.347, 1.995], [2.321, 7.154, 10.3], [4.095, 6.733, 12.006]], "Se": [[9.232, 7.081, 8.837], [5.444, 11.661, 1.106], [1.532, 8.781, 13.286], [12.454, 8.736, 10.789], [9.119, 12.989, 5.542], [10.393, 11.903, 10.976], [3.324, 9.028, 7.032], [1.093, 10.663, 9.411], [0.207, 13.431, 5.834], [4.675, 8.481, 1.036], [3.072, 0.852, 7.449], [6.616, 4.553, 9.137], [11.467, 8.424, 4.469], [5.902, 10.267, 4.356], [13.214, 5.56, 9.864], [11.418, 3.806, 5.034], [8.018, 13.111, 8.361], [3.532, 13.33, 4.382], [2.389, 4.846, 5.86], [13.5, 13.751, 11.069], [11.01, 3.969, 0.941], [10.582, 0.968, 2.714], [13.666, 6.802, 1.899], [14.324, 2.622, 7.536], [14.263, 10.067, 5.906], [5.858, 0.912, 10.663], [3.368, 1.934, 14.156], [8.4, 12.211, 2.441], [10.307, 10.135, 7.355], [8.65, 2.239, 5.777], [12.604, 10.477, 1.786], [5.197, 2.891, 5.116], [2.264, 12.556, 12.863], [10.479, 8.042, 0.709], [11.378, 0.69, 7.647], [3.029, 5.185, 9.077], [7.896, 14.048, 13.782]], "Te": [[7.599, 2.97, 2.03], [6.508, 9.675, 7.885], [7.816, 5.798, 13.705], [8.582, 3.339, 12.422], [7.673, 10.069, 13.713], [0.879, 0.756, 2.108], [1.161, 8.184, 3.068], [7.981, 7.177, 5.638], [14.03, 3.313, 13.833], [10.813, 4.811, 11.278], [10.069, 1.168, 10.755], [1.717, 4.234, 3.471], [5.65, 11.606, 11.086]]}}, "structure_relaxed_by_dft": {"cubic_cell_side_angstrom": 14.371, "positions_angstrom": {"As": [[3.715, 9.297, 4.66], [12.162, 2.955, 8.219], [1.774, 10.915, 7.102], [3.327, 6.83, 2.063], [7.426, 3.864, 4.777], [6.72, 8.202, 3.41], [4.173, 13.659, 10.177], [0.463, 10.897, 13.15], [0.431, 6.1, 11.616], [2.939, 5.301, 13.667], [4.914, 3.797, 13.925], [5.416, 13.542, 13.796], [0.773, 14.317, 12.903], [5.088, 6.116, 8.065], [10.289, 12.991, 3.503], [13.265, 5.305, 5.088], [12.502, 1.848, 4.029], [13.091, 9.958, 8.898], [1.586, 3.945, 12.054], [4.638, 7.043, 4.21], [12.289, 14.285, 5.634], [12.823, 8.637, 0.468], [11.574, 10.325, 12.389], [1.95, 0.602, 5.355], [12.339, 2.611, 10.725], [0.452, 11.542, 1.174], [9.086, 12.318, 0.135], [7.238, 0.281, 5.12], [4.414, 13.203, 7.73], [7.568, 13.513, 10.76], [4.847, 0.619, 1.393], [11.549, 13.592, 12.228], [11.963, 7.036, 6.358], [13.995, 8.125, 7.433], [9.72, 8.711, 12.901], [8.862, 9.612, 8.931], [12.365, 5.233, 13.788], [9.526, 9.361, 4.998], [6.374, 0.344, 7.492], [3.871, 8.999, 13.145], [4.095, 2.845, 3.133], [7.51, 6.644, 10.389], [5.434, 4.584, 1.887], [5.556, 8.072, 9.584], [9.202, 5.368, 1.589], [0.353, 4.943, 7.123], [13.749, 13.679, 0.543], [3.043, 13.403, 2.096], [2.308, 7.182, 10.358], [4.103, 6.781, 12.031]], "Se": [[9.28, 7.234, 8.889], [5.425, 11.729, 0.874], [1.503, 8.727, 13.318], [12.52, 8.676, 10.86], [8.93, 12.996, 5.525], [10.493, 11.869, 10.892], [3.288, 8.972, 7.007], [1.035, 10.681, 9.382], [0.133, 13.397, 5.78], [4.734, 8.496, 0.948], [2.978, 0.779, 7.534], [6.664, 4.695, 9.256], [11.616, 8.355, 4.386], [5.893, 10.308, 4.297], [13.294, 5.57, 9.852], [11.435, 3.71, 5.176], [8.092, 13.32, 8.382], [3.523, 13.358, 4.493], [2.363, 4.967, 5.821], [13.63, 13.8, 11.049], [11.027, 3.909, 0.892], [10.566, 0.962, 2.791], [13.774, 6.882, 1.885], [0.08, 2.594, 7.614], [14.24, 9.981, 5.907], [5.912, 0.921, 10.682], [3.313, 2.096, 0.197], [8.235, 12.468, 2.378], [10.352, 10.176, 7.136], [8.636, 2.156, 5.882], [12.704, 10.582, 1.863], [5.224, 3.068, 5.298], [2.281, 12.414, 12.796], [10.495, 8.116, 0.801], [11.467, 0.661, 7.759], [3.051, 5.236, 9.115], [7.826, 14.183, 13.708]], "Te": [[7.657, 3.104, 2.148], [6.5, 9.69, 7.776], [7.921, 5.809, 13.706], [8.687, 3.343, 12.488], [7.659, 10.211, 13.762], [0.925, 0.711, 2.124], [1.259, 8.264, 3.005], [8.138, 7.177, 5.424], [14.126, 3.294, 13.897], [10.939, 4.777, 11.335], [10.199, 1.082, 10.894], [1.752, 4.229, 3.447], [5.633, 11.684, 11.171]]}}, "run_times": ["melt and quench on a learned NEP in LAMMPS, and an anneal on PET-MAD-S 1.6, 6 runs (100 atoms): 748 to 843 s each on 4 vCPUs (Intel Xeon).", "r²SCAN+rVV10 relaxation in VASP, 6 runs (100 atoms): 609 to 1,824 s each on 16 vCPUs (AMD EPYC, Intel Xeon).", "r²SCAN response to a field in VASP, 4 runs (100 atoms): 1,416 to 2,612 s each on 16 vCPUs (AMD EPYC, Intel Xeon).", "r²SCAN+rVV10 force constants in VASP, 4 runs (100 atoms): 373 to 573 s each on 16 vCPUs (AMD EPYC, Intel Xeon).", "r²SCAN+rVV10 elastic constants in VASP, 6 runs (100 atoms): 935 to 1,528 s each on 16 vCPUs (AMD EPYC, Intel Xeon).", "HSE06 levels in VASP, 4 runs (100 atoms): 181 to 256 s each on 16 vCPUs (AMD EPYC).", "r²SCAN optical spectrum in VASP, 4 runs (100 atoms): 434 to 709 s each on 16 vCPUs (AMD EPYC, Intel Xeon)."]}